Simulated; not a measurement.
{"formula": "Sc5Te3", "space_group": "P6_3/mcm", "property": "orbital make-up of the electronic states", "method": {"name": "r²SCAN, with Löwdin's projections of the states", "program": "our DFT code", "known_error": "In our tests on 61 crystals, our DFT code and VASP agreed within 0.05 eV on a centre and 1 point on a share nine times in ten, but another choice of orbitals often changes a share by 10 to 60% of itself, and typically moves a centre by 0.1 eV, or by 0.3 for an early metal's d and 0.7 for a metal's p."}, "notes": ["Our DFT code projects the states on free atoms' orbitals, made orthogonal by Löwdin's method, and our own script averages over energy, so counts and shares are approximate.", "A shell's centre is the mean energy of the middle 80% of its filled states, over all its element's atoms, and its marks are the means around their 10% and 90% points. Its count includes its share of the bonds, so a formally empty shell has one too.", "Energies are from the Fermi level, and states are counted down to −17 eV. A shell may have gaps between its marks, so its centre is a mean and needn't be a level. Weight in a distant band can pull a mark far out, and the centre too.", "Densities of states are of both spins, and are converged to about 5%, except beside narrow peaks and in dips. Those at the Fermi level are averaged over about 0.1 eV, so beside a steep edge they take in its tail.", "The rest of the states lies in shells that aren't named, such as most elements' outer s, or in no orbital, as between the atoms. Most metals' empty p shells aren't projected on, so their neighbours' counts and shares take in part of that weight.", "The d shell of Sc is wide enough to take in part of the neighbours' states, so its weight in the filled states and at the Fermi level can be too high.", "These states are calculated without spin–orbit coupling, which would split Te 5p."], "caution": "The crystal's structure or ground state is in some doubt; see the notes after the results.", "structure": {"cell": {"a": 8.519, "c": 5.79}, "sites": [["Sc", "4d", "1/3", "2/3", 0], ["Sc", "6g", 0.2578, 0, 0.25], ["Te", "6g", 0.6191, 0, 0.25]], "relaxed_in": "r²SCAN", "starting_structure": "a calculated one from the Alexandria database"}, "values": {"filled_shells": {"Sc 3d": {"electrons_per_atom": 2.1, "centre_eV": -1.88, "lower_mark_eV": -6.5, "upper_mark_eV": -0.3}, "Te 5s": {"electrons_per_atom": 1.6, "centre_eV": -13.23, "lower_mark_eV": -13.8, "upper_mark_eV": -11.7}, "Te 5p": {"electrons_per_atom": 4.5, "centre_eV": -5.03, "lower_mark_eV": -6.6, "upper_mark_eV": -3.6}}, "states_at_the_fermi_level_per_eV_per_atom": 0.55, "mean_states_per_eV_per_atom_in_ranges_from_the_fermi_level": {"−1.5 to 0 eV": 0.72, "−0.3 to 0 eV": 0.47, "0 to 0.3 eV": 1.1, "0 to 1.5 eV": 1.06}, "shares_at_the_fermi_level_percent": {"Sc 3d": 84, "Te 5p": 3, "Te 5s": 1, "the rest": 13}, "states_at_the_fermi_level_per_eV_per_atom_of_its_element": {"Sc 3d": 0.74, "Te 5s": 0.008, "Te 5p": 0.041}}, "ground_state": {"method": "r²SCAN", "program": "our DFT code", "energy_above_hull_meV_per_atom": 110, "magnetic_order": "antiferromagnetic"}, "notes_on_the_results": {"notes": ["Within 1.5 eV of the Fermi level the density of states, per eV and atom and averaged over about 0.1 eV, is highest (1.68) at the upper end of that range. Within 1.5 eV of the Fermi level it is lowest (0.26) at the lower end of that range.", "The remaining notes are on the crystal's structure and ground state.", "Only some starts reach its moments, and DFT often gives such a metal moments that the real one lacks, so this one's may not be real."]}, "run_times": {"this_property": ["Our DFT code, r²SCAN single point with density of states (32 atoms, 75 k-points, 486-point k-mesh for the density of states, spin-polarised): 5.0 min on 16 vCPUs (AMD EPYC)."]}}